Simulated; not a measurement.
{"material": "YZn on ZnO(0001)", "family": "contacts to zinc oxide and gallium oxide", "design": {"semiconductor": "ZnO", "face": "(0001)", "contact": "YZn"}, "name": "YZn on ZnO(0001)", "semiconductor": "ZnO", "semiconductor_face": "(0001)", "contact": "YZn", "contact_structure": "relaxed from COD 1541248", "contact_space_group": "Pm-3m", "spin": "none, so any magnetic order is left out", "terminating_element": null, "segregated_element": null, "method": "Periodic cells of alternating semiconductor and contact, each with two interfaces and its own orientation of the contact, which takes the strain. The learned potential PET-MAD chose each cell's endings and arrangement. Our DFT code then relaxed all but the semiconductor's middle in r²SCAN (PAW, 480 eV). A barrier joins r²SCAN's Fermi level to the bulk's HSE06 band edges through the electrostatic potential in that middle, with spin–orbit coupling in the valence edge. It is the named face's, and the interface energy is the mean of that face's and the opposite one's. The interface energy is against the bulk semiconductor and the strained contact, whose strain energy is the learned potential's, at the chemical potentials given, which are in the middle of any range that is left free, and against the pure element for any added atoms. That with no reservoir has each cell at the potentials that favour it least, of those that the two crystals allow. A relaxation has settled once its forces are under 0.12 eV/Å and the next step promises under 0.03 eV, or once they are under 0.35 eV/Å and two steps have gained under 0.03 eV.", "check_against_measurements": {"summary": "This method failed its comparison with measurements on such contacts. Against published electron barriers of 28 contacts on ZnO and β-Ga₂O₃, it was 0.57 eV off (root mean square), and 0.28 eV too low on average. The difference between two contacts was 0.75 eV off, which is worse than the 0.25 eV of predicting none, as it makes barriers vary with the metal far more than measured ones do. Compounds and interface energies are unchecked. That comparison came before the search was made to favour stoichiometric faces, and a rerun of most of its cases was still worse than predicting none. The calculated gaps of ZnO and β-Ga₂O₃ are only 2.50 and 4.19 eV, against a measured 3.35 (as quoted in Allen's thesis, University of Canterbury, 2008) and 4.88 (as quoted by Mock et al., Physical Review B 96, 245205, 2017), so hole barriers are probably too low. So these values are this method's, and aren't known to be a real contact's.", "properties": {}}, "notes": ["on this polar face the barrier is rough, as the potential's slope in the semiconductor's middle is followed in a straight line to the face", "every interface is clean and at 0 K; the search lets the outer 3 to 4 Å of each crystal mix, which for a reactive metal can take up most or all of the contact, as that may be only 11 Å thick", "the search is short and can miss the lowest arrangement, and the barriers have no image lowering or band bending", "the k-mesh is shifted to leave out the zone's centre, so states at a band's very edge aren't sampled; a negative barrier means that the Fermi level lies in the band, and its size is rough", "VASP supplied the band edges' small steps from the k-mesh to the true extrema, and the spin–orbit shift", "in choosing the cells, any more or less O than a stoichiometric face has was priced at whichever end of the semiconductor's range of chemical potentials favours it least", "the search could add or remove outer atoms, so the element that meets the contact needn't be the one that usually ends this face"], "caution": "Some of these results are doubtful; see the notes after them.", "electron_barrier_eV": -0.2, "hole_barrier_eV": 2.7, "hse06_band_gap_eV": 2.5, "interface_energy_J_per_m2": -3.82, "interface_energy_with_no_reservoir_J_per_m2": -3.26, "values_are": "means over the cells", "cells_without_a_result": 0, "barrier_standard_error_eV": 0.27, "barrier_standard_error_is": "from the 0.27 eV by which such a contact's cells usually scatter", "chemical_potentials_against_the_elements_eV": {"Zn": -0.41, "O": -2.87, "Y": -0.41}, "cells": [{"contact_face": "(111)", "contact_strains_percent": [-1.9, -1.9], "area_angstrom2": 63.6, "formula": "O69Y22Zn80", "electron_barrier_eV": -0.2, "hole_barrier_eV": 2.7, "interface_energy_J_per_m2": -3.82, "rough_electron_barrier_at_the_opposite_face_eV": -0.12, "depth_of_the_deepest_atom_whose_bonding_differs_from_the_bulks_angstrom": 5.6, "k_mesh": [4, 4, 1], "largest_force_eV_per_angstrom": 0.118, "relaxation_settled": true, "thickest_mixed_layer_angstrom": 4.2, "contact_atoms": 39, "contact_atoms_over_3.6_angstrom_from_the_semiconductors": 15, "structure_from_the_learned_potential": {"lattice_angstrom": [[-1.619, 8.415, 0.0], [-6.478, -5.61, 0.0], [-1.832, -3.17, 39.31]], "species": ["Y", "Y", "Zn", "Zn", "Y", "Zn", "Zn", "Zn", "Zn", "Zn", "O", "Y", "Y", "Y", "Zn", "Y", "O", "O", "O", "O", "O", "O", "Zn", "Zn", "Y", "Zn", "Zn", "O", "O", "O", "O", "O", "O", "O", "Zn", "Zn", "Zn", "Zn", "Zn", "Zn", "Zn", "O", "O", "O", "O", "O", "O", "O", "Zn", "Zn", "Zn", "Zn", "Zn", "Zn", "Zn", "O", "O", "O", "O", "O", "O", "O", "Zn", "Zn", "Zn", "Zn", "Zn", "Zn", "Zn", "O", "O", "O", "O", "O", "O", "O", "Zn", "Zn", "Zn", "Zn", "Zn", "Zn", "Zn", "O", "O", "O", "O", "O", "O", "O", "Zn", "Zn", "Zn", "Zn", "Zn", "Zn", "Zn", "O", "O", "O", "O", "O", "O", "O", "Zn", "Zn", "Zn", "Zn", "Zn", "Zn", "Zn", "Zn", "Zn", "Zn", "Zn", "Zn", "Zn", "O", "O", "Zn", "O", "O", "O", "O", "Zn", "Zn", "Zn", "Zn", "Zn", "Zn", "Zn", "O", "O", "O", "O", "O", "O", "Y", "Y", "Y", "Y", "O", "Y", "O", "O", "O", "O", "O", "O", "O", "Y", "Y", "Y", "Zn", "Zn", "Zn", "Zn", "Zn", "Zn", "Y", "Y", "Y", "Zn", "Zn", "Zn", "Y", "Y", "Y", "Zn", "Zn", "Zn"], "cartesian_positions_angstrom": [[-4.234, 0.153, -16.228], [-2.877, 6.493, -15.626], [-4.416, 4.206, -15.597], [-6.868, -0.789, -15.515], [-5.641, -3.552, -15.056], [-1.922, 0.982, -14.643], [-2.086, 3.553, -14.348], [-6.514, 1.736, -14.929], [-4.151, 2.253, -14.348], [-2.017, 7.929, -13.35], [-5.048, -3.21, -13.061], [-4.573, 5.249, -12.304], [-7.396, -0.192, -12.17], [-3.588, 0.773, -11.934], [-6.026, 2.555, -12.575], [-6.552, -3.827, -11.522], [-5.655, 0.594, -11.071], [-2.037, 1.46, -10.746], [-2.748, 5.374, -11.04], [-4.271, 3.073, -11.687], [-3.376, -1.274, -11.11], [-6.921, -1.842, -10.832], [-3.059, 7.328, -10.289], [-5.14, -1.192, -10.102], [-2.622, 3.432, -9.905], [-6.857, 2.056, -10.106], [-6.037, 4.452, -9.621], [-3.18, 2.011, -8.148], [-4.872, -0.91, -8.203], [-1.63, -0.948, -8.312], [-1.688, 4.566, -8.152], [-6.496, 1.857, -8.191], [-4.818, 4.62, -8.137], [-6.349, -3.722, -8.127], [-3.22, 0.093, -7.672], [-6.566, -0.04, -7.577], [-4.861, 2.722, -7.443], [-4.83, -2.712, -7.376], [-3.222, 5.646, -7.518], [-0.045, 0.026, -7.548], [-1.464, 2.722, -7.352], [-4.831, -2.782, -5.466], [-6.483, -0.005, -5.594], [-3.239, 0.01, -5.656], [-4.873, 2.79, -5.502], [-0.017, -0.009, -5.575], [-1.597, 2.794, -5.439], [-3.236, 5.627, -5.56], [-6.441, -3.773, -4.876], [-1.617, 4.691, -4.894], [-4.846, -0.881, -4.905], [-6.511, 1.851, -4.903], [-1.651, -0.916, -4.911], [-3.242, 1.84, -4.896], [-4.826, 4.664, -4.887], [-6.478, -3.74, -2.929], [-1.619, 4.675, -2.929], [-4.858, -0.935, -2.929], [-6.478, 1.87, -2.929], [-1.619, -0.935, -2.929], [-3.239, 1.87, -2.929], [-4.858, 4.675, -2.929], [-4.858, -2.805, -2.296], [-6.478, 0.0, -2.296], [-3.239, 0.0, -2.296], [-4.858, 2.805, -2.296], [0.0, 0.0, -2.296], [-1.619, 2.805, -2.296], [-3.239, 5.61, -2.296], [-4.858, -2.805, -0.316], [-6.478, 0.0, -0.316], [-3.239, 0.0, -0.316], [-4.858, 2.805, -0.316], [0.0, 0.0, -0.316], [-1.619, 2.805, -0.316], [-3.239, 5.61, -0.316], [-6.478, -3.74, 0.316], [-1.619, 4.675, 0.316], [-4.858, -0.935, 0.316], [-6.478, 1.87, 0.316], [-1.619, -0.935, 0.316], [-3.239, 1.87, 0.316], [-4.858, 4.675, 0.316], [-6.478, -3.74, 2.296], [-1.619, 4.675, 2.296], [-4.858, -0.935, 2.296], [-6.478, 1.87, 2.296], [-1.619, -0.935, 2.296], [-3.239, 1.87, 2.296], [-4.858, 4.675, 2.296], [-4.858, -2.805, 2.929], [-6.478, 0.0, 2.929], [-3.239, 0.0, 2.929], [-4.858, 2.805, 2.929], [0.0, 0.0, 2.929], [-1.619, 2.805, 2.929], [-3.239, 5.61, 2.929], [-4.894, -2.785, 4.943], [-6.533, 0.004, 4.895], [-3.175, 0.009, 4.945], [-4.906, 2.763, 4.905], [0.011, -0.065, 4.988], [-1.608, 2.85, 4.935], [-3.228, 5.646, 4.922], [-6.504, -3.798, 5.21], [-1.623, 4.738, 5.735], [-4.875, -0.861, 5.406], [-6.48, 1.807, 5.786], [-1.591, -0.964, 5.773], [-3.245, 1.914, 5.486], [-4.852, 4.654, 5.388], [-3.06, 0.099, 7.736], [-5.114, 2.637, 7.779], [-4.69, -2.581, 7.872], [-1.649, 3.322, 7.89], [-3.155, 5.379, 7.846], [-6.459, 0.315, 7.902], [-4.824, -0.731, 7.417], [-4.946, 4.622, 7.374], [0.333, 0.842, 9.227], [-3.194, 2.033, 7.518], [-6.362, -2.939, 8.771], [-0.512, 5.283, 9.766], [-5.912, 2.906, 9.548], [-1.318, -0.857, 9.046], [-3.412, -0.896, 10.22], [-2.583, 5.391, 10.246], [-2.059, 1.19, 10.66], [-6.239, -1.92, 10.678], [-0.668, 7.136, 10.339], [-4.812, 3.266, 11.067], [-4.616, -1.138, 11.635], [-2.89, 5.077, 12.092], [-0.751, 2.294, 11.662], [-3.599, 1.922, 11.677], [-4.244, -3.954, 12.026], [-0.396, 7.278, 12.222], [-2.269, 3.155, 13.165], [-3.286, -2.409, 13.165], [0.511, 0.95, 13.135], [-5.053, 0.591, 13.035], [-1.602, -0.554, 13.46], [-1.746, 6.27, 13.73], [-0.364, 4.63, 13.741], [-3.383, 4.827, 14.67], [-6.794, 2.142, 14.788], [-4.649, -3.508, 14.609], [-3.794, 1.954, 14.411], [-4.201, -0.805, 14.6], [-0.946, 2.024, 14.612], [-2.414, 0.418, 15.201], [-5.019, 3.384, 15.51], [-5.982, -2.015, 15.423], [-1.089, 7.521, 16.576], [-2.787, 5.352, 16.506], [-1.583, -1.091, 17.987], [-5.07, 5.52, 18.058], [-7.088, 0.056, 18.122], [-1.147, 1.361, 18.023], [-2.765, 3.761, 19.002], [-4.162, 0.146, 18.682], [-6.582, 3.122, 19.095], [-6.002, -2.394, 18.968], [-2.282, 6.73, 20.196], [-4.469, 2.153, 20.975], [-4.926, 5.761, 21.048], [-6.511, -0.241, 21.114], [-1.63, 1.012, 20.943], [-2.419, 3.838, 21.926], [-3.927, -0.132, 22.488], [-7.092, 2.643, 21.942]]}, "structure_relaxed_in_r2scan": {"lattice_angstrom": [[-1.619, 8.415, 0.0], [-6.478, -5.61, 0.0], [-1.761, -2.854, 39.349]], "species": ["Y", "Y", "Zn", "Zn", "Y", "Zn", "Zn", "Zn", "Zn", "Zn", "O", "Y", "Y", "Y", "Zn", "Y", "O", "O", "O", "O", "O", "O", "Zn", "Zn", "Y", "Zn", "Zn", "O", "O", "O", "O", "O", "O", "O", "Zn", "Zn", "Zn", "Zn", "Zn", "Zn", "Zn", "O", "O", "O", "O", "O", "O", "O", "Zn", "Zn", "Zn", "Zn", "Zn", "Zn", "Zn", "O", "O", "O", "O", "O", "O", "O", "Zn", "Zn", "Zn", "Zn", "Zn", "Zn", "Zn", "O", "O", "O", "O", "O", "O", "O", "Zn", "Zn", "Zn", "Zn", "Zn", "Zn", "Zn", "O", "O", "O", "O", "O", "O", "O", "Zn", "Zn", "Zn", "Zn", "Zn", "Zn", "Zn", "O", "O", "O", "O", "O", "O", "O", "Zn", "Zn", "Zn", "Zn", "Zn", "Zn", "Zn", "Zn", "Zn", "Zn", "Zn", "Zn", "Zn", "O", "O", "Zn", "O", "O", "O", "O", "Zn", "Zn", "Zn", "Zn", "Zn", "Zn", "Zn", "O", "O", "O", "O", "O", "O", "Y", "Y", "Y", "Y", "O", "Y", "O", "O", "O", "O", "O", "O", "O", "Y", "Y", "Y", "Zn", "Zn", "Zn", "Zn", "Zn", "Zn", "Y", "Y", "Y", "Zn", "Zn", "Zn", "Y", "Y", "Y", "Zn", "Zn", "Zn"], "cartesian_positions_angstrom": [[-4.315, -0.399, -16.267], [-2.856, 6.135, -15.557], [-4.376, 3.911, -15.559], [-6.874, -1.193, -15.29], [-5.604, -3.913, -15.122], [-1.985, 0.767, -14.839], [-2.228, 3.311, -14.098], [-6.57, 1.324, -14.846], [-4.205, 1.821, -14.587], [-2.24, 7.775, -13.362], [-4.903, -3.736, -13.077], [-4.504, 5.296, -12.234], [-7.352, -0.137, -12.105], [-3.679, 0.856, -11.901], [-5.913, 2.709, -12.856], [-6.568, -3.86, -11.558], [-5.623, 0.528, -10.918], [-2.026, 1.394, -10.714], [-2.721, 5.409, -10.936], [-4.327, 3.121, -11.478], [-3.359, -1.234, -11.167], [-6.937, -1.885, -10.874], [-3.065, 7.375, -10.32], [-5.104, -1.306, -10.107], [-2.583, 3.407, -9.906], [-6.695, 2.064, -10.171], [-6.037, 4.525, -9.632], [-3.183, 2.01, -8.126], [-4.861, -0.94, -8.196], [-1.62, -0.944, -8.332], [-1.687, 4.555, -8.118], [-6.482, 1.846, -8.206], [-4.848, 4.619, -8.11], [-6.382, -3.722, -8.035], [-3.218, 0.086, -7.701], [-6.55, -0.047, -7.615], [-4.868, 2.726, -7.45], [-4.845, -2.728, -7.355], [-3.229, 5.649, -7.548], [-0.026, 0.01, -7.579], [-1.491, 2.727, -7.311], [-4.83, -2.786, -5.433], [-6.481, -0.01, -5.605], [-3.237, 0.005, -5.658], [-4.877, 2.784, -5.498], [-0.018, -0.026, -5.575], [-1.607, 2.793, -5.394], [-3.237, 5.624, -5.569], [-6.442, -3.787, -4.885], [-1.616, 4.701, -4.904], [-4.847, -0.881, -4.912], [-6.512, 1.842, -4.912], [-1.651, -0.922, -4.92], [-3.252, 1.832, -4.901], [-4.819, 4.66, -4.895], [-6.478, -3.74, -2.929], [-1.619, 4.675, -2.929], [-4.858, -0.935, -2.929], [-6.478, 1.87, -2.929], [-1.619, -0.935, -2.929], [-3.239, 1.87, -2.929], [-4.858, 4.675, -2.929], [-4.858, -2.805, -2.296], [-6.478, 0.0, -2.296], [-3.239, 0.0, -2.296], [-4.858, 2.805, -2.296], [0.0, 0.0, -2.296], [-1.619, 2.805, -2.296], [-3.239, 5.61, -2.296], [-4.858, -2.805, -0.316], [-6.478, 0.0, -0.316], [-3.239, 0.0, -0.316], [-4.858, 2.805, -0.316], [0.0, 0.0, -0.316], [-1.619, 2.805, -0.316], [-3.239, 5.61, -0.316], [-6.478, -3.74, 0.316], [-1.619, 4.675, 0.316], [-4.858, -0.935, 0.316], [-6.478, 1.87, 0.316], [-1.619, -0.935, 0.316], [-3.239, 1.87, 0.316], [-4.858, 4.675, 0.316], [-6.478, -3.74, 2.296], [-1.619, 4.675, 2.296], [-4.858, -0.935, 2.296], [-6.478, 1.87, 2.296], [-1.619, -0.935, 2.296], [-3.239, 1.87, 2.296], [-4.858, 4.675, 2.296], [-4.858, -2.805, 2.929], [-6.478, 0.0, 2.929], [-3.239, 0.0, 2.929], [-4.858, 2.805, 2.929], [0.0, 0.0, 2.929], [-1.619, 2.805, 2.929], [-3.239, 5.61, 2.929], [-4.877, -2.805, 4.924], [-6.518, -0.03, 4.877], [-3.164, 0.0, 4.905], [-4.91, 2.76, 4.873], [0.023, -0.063, 4.978], [-1.592, 2.854, 4.916], [-3.212, 5.642, 4.92], [-6.499, -3.793, 5.218], [-1.598, 4.706, 5.784], [-4.851, -0.875, 5.427], [-6.472, 1.771, 5.792], [-1.596, -0.956, 5.789], [-3.236, 1.909, 5.474], [-4.827, 4.641, 5.405], [-3.024, 0.09, 7.794], [-5.144, 2.582, 7.79], [-4.576, -2.613, 7.962], [-1.832, 3.198, 8.327], [-3.08, 5.348, 7.816], [-6.468, 0.18, 7.893], [-4.772, -0.797, 7.4], [-4.88, 4.596, 7.374], [0.275, 0.837, 9.297], [-3.256, 1.99, 7.433], [-6.185, -2.925, 8.913], [-0.314, 5.324, 9.815], [-5.929, 2.898, 9.529], [-1.34, -0.971, 9.156], [-3.408, -0.379, 10.358], [-2.408, 5.024, 10.21], [-2.187, 1.976, 10.459], [-6.053, -1.9, 10.748], [-0.68, 7.13, 10.368], [-4.858, 3.352, 11.045], [-4.529, -0.954, 11.738], [-2.831, 5.146, 12.105], [-0.72, 2.432, 11.756], [-3.668, 2.037, 11.796], [-4.265, -3.791, 11.951], [-0.388, 7.382, 12.24], [-2.236, 3.245, 13.256], [-3.245, -2.304, 13.163], [0.518, 1.037, 13.112], [-5.051, 0.723, 13.178], [-1.572, -0.484, 13.535], [-1.726, 6.349, 13.717], [-0.329, 4.72, 13.839], [-3.352, 4.916, 14.722], [-6.68, 2.163, 14.788], [-4.599, -3.451, 14.575], [-3.744, 2.048, 14.51], [-4.15, -0.732, 14.699], [-0.89, 2.08, 14.659], [-2.36, 0.505, 15.271], [-4.983, 3.483, 15.554], [-5.917, -1.974, 15.458], [-0.855, 7.366, 16.586], [-2.782, 5.414, 16.579], [-1.372, -1.04, 18.104], [-4.926, 5.547, 18.168], [-6.951, 0.083, 18.287], [-1.134, 1.432, 18.044], [-2.59, 3.744, 19.088], [-4.016, 0.263, 18.676], [-6.57, 3.151, 19.147], [-5.84, -2.369, 18.875], [-2.141, 6.624, 20.327], [-4.366, 2.186, 20.998], [-4.823, 5.71, 21.289], [-6.352, -0.36, 21.224], [-1.565, 0.901, 21.052], [-2.318, 3.695, 22.041], [-3.826, -0.046, 22.699], [-6.938, 2.564, 21.949]]}}], "notes_on_the_results": {"notes": ["in cell 1 one or more of the contact's atoms have at least four O neighbours, as in their oxide, which the mixed layer's thickness can miss; the barrier is that of this reacted interface", "at electron barriers under 0.37 eV the Fermi level is inside r²SCAN's own conduction band, whose electrons may hold the barrier up", "in its cell the two crystals have mixed, so the interface isn't abrupt: the barrier there is that of the mixed layer found, and not of the contact's own crystal and face, and the interface energy includes the heat of that reaction, as far as this thin cell and short search let it go", "the search could add or remove atoms at the chemical potentials given, as if from a reservoir, and the interface energy includes what that gained; had the two crystals been their only source, with pure elements left over, the same cells would give −3.26 J/m², or less if those elements reacted in turn"]}, "run_times": ["structure search with the learned potential PET-MAD (171 atoms): 638 s on 16 vCPUs (AMD EPYC).", "r²SCAN relaxation in our DFT code (171 atoms): 444 s on 16 vCPUs (AMD EPYC).", "r²SCAN single point in our DFT code (171 atoms): 1,478 s on 16 vCPUs (AMD EPYC)."]}